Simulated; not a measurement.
{"material": "amorphous SiO₂/largely crystalline HfO₂ with an oxide layer of 75% Al and 25% Zr", "family": "dipole layers between amorphous silica and largely crystalline hafnia", "design": {"dopant": "Al", "codopant": "Zr", "share": 25}, "added_cations_1e14_per_cm2": {"Al": 5.44, "Zr": 1.81}, "method": "Learned potentials made this structure. NEP89 quenched the two films, and PET-MAD relaxed them, and then, with every mass set to 25 u, melted the middle of the stack at 5000 K, held it at 3200 K for 4.5 ps, cooled it to 1400 K in 9 ps and then to 100 K, and relaxed it. r²SCAN at 500 eV (PAW, Γ point, dipole correction) then relaxed it for up to 12 steps, towards 0.12 eV/Å. Atoms tagged 0 stayed where the potentials put them, and those tagged 2 moved as one body. The undoped stacks' and crystalline oxides' values were calculated beforehand in the DFT code, with the same PAW files. A threshold shift is the vacuum step of a blank, which is the same stack with a layer of HfO₂, less this stack's.", "check_against_measurements": "This method missed its check: for six elements, differences between mean shifts were 0.32 V off, where 0.25 was allowed and predicting no change gives 0.44. That supports a large change's direction, and not its size. The other quantities are unchecked. Measured with Al alone, in other stacks: +40 mV for each 10¹⁴/cm² (Suarez-Segovia et al., IEEE Electron Device Letters), and +0.12 V for 0.56 nm of its oxide (Zheng et al., IEEE Transactions on Electron Devices, 2022). No measured shift was compared for Zr.", "limits": "There is no silicon channel, gate metal or fixed charge, and the layer was put at the interface by hand. The potentials have no explicit long-range electrostatics. PET-MAD's energies favour large dipoles more than r²SCAN's do, so it probably exaggerates differences between layers. The slab's free faces can set its gap. The melt's height is fixed by an assumed volume for each oxide, which the added thickness mostly repeats.", "note": "This is one small glass. Its step scatters from glass to glass by 0.6 to 1.2 V, depending on the layer, so only the mean of many is a prediction. A state's shares are as the DFT code divides it among the atoms, and another division would give other shares.", "zero_of_the_shifts": "The blank only adds HfO₂ to HfO₂, which should shift nothing, yet its vacuum step lies 0.26 ± 0.05 V from that of the stack with no layer, for an unknown cause. So the zero of these shifts is unsure by about that much, and those from the blank were mostly more negative than the measured ones.", "threshold_shift_of_all_cells_V": {"mean": 0.137, "standard_error": 0.077, "cells": 126, "mean_from_the_stack_with_no_layer": 0.397}, "r2SCAN": {"vacuum_step_hafnia_less_silica_eV": -2.842, "slab_gap_eV": 3.438, "highest_filled_state_shares": {"O": 0.95, "Si": 0.04, "Hf": 0.0, "Al": 0.01, "Zr": 0.0}, "lowest_empty_state_shares": {"O": 0.39, "Si": 0.0, "Hf": 0.61, "Al": 0.0, "Zr": 0.0}, "threshold_shift_V": 2.046, "largest_force_left_eV_per_angstrom": 0.076, "dopants": {"Al": {"effective_coordination_number": 4.04, "oxygen_bond_angstrom": 1.776, "share_of_its_oxygens_on_Si": 0.22, "share_of_its_oxygens_on_Hf": 0.67}, "Zr": {"effective_coordination_number": 4.11, "oxygen_bond_angstrom": 1.985, "share_of_its_oxygens_on_Si": 0.43, "share_of_its_oxygens_on_Hf": 0.43}}, "Si_O_Si_bridges": 44, "oxygens_on_one_Si": 8, "O_O_bonds": 0}, "structure_from_the_learned_potentials": {"cell_angstrom": [10.5, 10.5, 29.0], "elements": "O Si O O Si O O O Si O O O Si Si O O Si O O Si Si Si O O O O O O O Si Si O O Si O Si Si O Si O O O O O O O Si O O Si O Si O Si O Si O O O Si O O O Si O O Si Si O O O O O O Hf O O Hf O Hf O Hf O O Hf O O O O O O Hf O O Hf Hf O O Hf O Hf O O O O O O Hf Hf Hf O Hf O Hf Hf O Hf O O O O Hf O O O Hf Hf O O Hf O O O Hf O O Hf O O O Hf O O O O O O O Al O O Zr O O O O O Al Al O Al Zr Al O Al", "tags": "111010011110011110000000011011011100110100001000111110100110100100001011222122221211212122112121111122112111112221121122112212211222121112221221111111111111111111111", "positions_angstrom": [[0.499, 8.255, 12.933], [0.248, 7.702, 14.464], [5.98, 6.167, 9.277], [5.727, 4.44, 7.46], [3.977, 8.513, 11.636], [9.86, 3.636, 6.06], [4.069, 10.345, 7.798], [7.342, 8.047, 10.562], [0.411, 1.943, 11.95], [6.836, 3.745, 9.739], [5.406, 9.212, 11.919], [3.89, 1.062, 5.456], [5.192, 7.603, 6.244], [8.159, 0.917, 12.434], [1.007, 4.786, 10.109], [3.239, 5.742, 9.22], [1.665, 6.081, 9.394], [2.062, 2.992, 5.809], [9.553, 6.292, 6.218], [6.739, 4.906, 8.617], [4.602, 10.347, 6.253], [10.162, 10.208, 6.686], [0.714, 2.523, 7.996], [4.682, 3.587, 5.372], [3.867, 2.398, 7.714], [9.319, 7.043, 14.726], [1.911, 1.596, 12.39], [0.279, 1.008, 5.888], [8.729, 2.079, 9.016], [8.486, 8.589, 9.555], [3.622, 2.554, 6.095], [6.972, 7.542, 13.202], [4.312, 0.95, 12.737], [6.889, 8.61, 12.02], [6.201, 0.14, 6.421], [4.479, 6.776, 9.088], [0.144, 7.703, 11.433], [0.506, 1.49, 10.406], [4.22, 1.172, 8.74], [3.415, 1.223, 10.128], [7.399, 4.626, 5.484], [4.439, 8.884, 5.546], [8.222, 4.952, 7.931], [5.248, 6.187, 5.449], [5.861, 1.409, 9.092], [1.017, 6.368, 7.925], [5.783, 4.693, 5.867], [9.318, 7.638, 8.554], [10.074, 6.179, 11.757], [0.624, 4.906, 11.698], [2.83, 9.66, 11.591], [3.134, 0.766, 11.685], [9.762, 1.058, 12.626], [8.778, 4.847, 6.384], [7.849, 9.84, 12.455], [7.301, 9.563, 6.923], [8.658, 9.953, 6.145], [1.934, 5.138, 12.603], [1.387, 7.369, 10.396], [10.303, 7.266, 7.309], [7.487, 1.597, 11.159], [10.142, 0.188, 8.24], [4.367, 7.405, 7.614], [7.211, 2.161, 9.68], [7.586, 9.566, 8.526], [0.325, 8.695, 6.655], [10.347, 1.604, 9.007], [0.586, 2.57, 6.38], [10.465, 3.486, 12.12], [6.732, 8.081, 6.521], [9.7, 8.813, 10.679], [4.19, 7.899, 10.17], [8.738, 9.487, 21.614], [5.239, 6.764, 21.813], [1.74, 8.239, 23.199], [7.034, 8.076, 19.451], [3.481, 1.843, 23.623], [10.486, 0.402, 22.093], [5.232, 4.235, 21.616], [10.486, 5.651, 22.1], [5.018, 1.616, 15.145], [5.241, 8.238, 23.203], [5.195, 8.087, 17.761], [2.275, 10.384, 17.774], [6.987, 0.4, 22.1], [3.507, 8.1, 19.578], [6.985, 1.84, 23.628], [7.271, 1.984, 16.518], [10.489, 9.534, 23.566], [1.737, 6.764, 21.811], [9.146, 8.073, 17.651], [8.588, 4.17, 19.536], [1.736, 1.515, 21.807], [7.012, 0.078, 20.035], [8.733, 2.987, 23.204], [1.808, 9.246, 19.453], [3.459, 0.115, 20.0], [5.26, 5.417, 17.825], [7.04, 1.494, 18.439], [2.541, 0.041, 14.952], [1.733, 2.986, 23.2], [6.992, 9.534, 23.576], [3.529, 5.443, 19.874], [6.697, 7.169, 15.97], [3.489, 7.094, 23.623], [5.269, 9.607, 15.033], [5.329, 2.76, 18.012], [5.237, 4.139, 19.512], [6.83, 0.625, 15.224], [3.396, 6.756, 17.979], [10.486, 1.84, 23.624], [3.487, 5.651, 22.098], [8.738, 6.765, 21.812], [3.492, 1.514, 18.312], [1.89, 4.088, 19.509], [8.736, 1.517, 21.81], [0.039, 6.652, 18.312], [1.748, 5.391, 17.96], [3.491, 9.537, 23.574], [10.49, 7.092, 23.627], [9.081, 2.446, 18.653], [8.738, 9.204, 19.504], [5.244, 9.485, 21.618], [5.237, 1.513, 21.814], [6.927, 5.466, 19.894], [8.74, 8.238, 23.2], [6.986, 5.65, 22.101], [10.488, 5.126, 19.889], [8.055, 9.465, 15.346], [3.486, 0.401, 22.097], [6.977, 4.283, 23.577], [1.743, 9.486, 21.613], [3.567, 2.915, 19.79], [5.233, 2.988, 23.202], [6.946, 2.964, 19.857], [10.488, 0.1, 19.747], [5.235, 9.324, 19.461], [8.728, 4.237, 21.619], [6.991, 7.09, 23.628], [1.734, 4.235, 21.617], [6.931, 6.678, 17.984], [10.479, 4.282, 23.573], [3.482, 4.286, 23.574], [7.503, 1.588, 13.731], [10.468, 0.505, 16.824], [0.296, 8.972, 15.551], [1.347, 6.636, 14.917], [4.259, 4.672, 14.715], [7.781, 7.765, 14.695], [8.326, 10.392, 17.92], [10.487, 7.966, 19.829], [4.798, 3.358, 16.024], [1.628, 7.881, 17.881], [3.128, 2.762, 16.764], [5.263, 0.301, 18.106], [3.727, 7.098, 15.958], [8.685, 5.528, 17.99], [9.329, 9.569, 16.569], [10.432, 1.344, 18.391], [3.715, 7.452, 12.817], [5.148, 8.113, 15.946], [3.012, 6.062, 14.012], [4.074, 0.343, 14.345], [1.341, 2.337, 18.736], [1.45, 10.225, 16.166]]}, "structure_after_r2SCAN": {"cell_angstrom": [10.5, 10.5, 29.0], "elements": "O Si O O Si O O O Si O O O Si Si O O Si O O Si Si Si O O O O O O O Si Si O O Si O Si Si O Si O O O O O O O Si O O Si O Si O Si O Si O O O Si O O O Si O O Si Si O O O O O O Hf O O Hf O Hf O Hf O O Hf O O O O O O Hf O O Hf Hf O O Hf O Hf O O O O O O Hf Hf Hf O Hf O Hf Hf O Hf O O O O Hf O O O Hf Hf O O Hf O O O Hf O O Hf O O O Hf O O O O O O O Al O O Zr O O O O O Al Al O Al Zr Al O Al", "tags": "111010011110011110000000011011011100110100001000111110100110100100001011222122221211212122112121111122112111112221121122112212211222121112221221111111111111111111111", "positions_angstrom": [[0.473, 8.485, 12.944], [0.224, 8.114, 14.532], [5.981, 6.168, 9.286], [5.727, 4.44, 7.46], [3.996, 8.595, 11.607], [9.86, 3.636, 6.06], [4.069, 10.345, 7.798], [7.4, 8.089, 10.634], [0.405, 2.052, 11.972], [6.834, 3.74, 9.734], [5.424, 9.303, 11.864], [3.89, 1.062, 5.456], [5.192, 7.603, 6.244], [8.183, 1.009, 12.452], [1.015, 4.895, 10.227], [3.219, 5.774, 9.249], [1.651, 6.15, 9.421], [2.062, 2.992, 5.809], [9.553, 6.292, 6.218], [6.739, 4.906, 8.617], [4.602, 10.347, 6.253], [10.162, 10.208, 6.686], [0.714, 2.523, 7.996], [4.682, 3.587, 5.372], [3.867, 2.398, 7.714], [9.303, 7.461, 14.849], [1.906, 1.662, 12.376], [0.279, 1.008, 5.888], [8.719, 2.072, 8.977], [8.5, 8.612, 9.553], [3.622, 2.554, 6.095], [6.933, 7.729, 13.322], [4.295, 1.004, 12.664], [6.901, 8.708, 12.056], [6.201, 0.14, 6.421], [4.479, 6.776, 9.088], [0.153, 7.842, 11.458], [0.442, 1.576, 10.437], [4.22, 1.172, 8.74], [3.364, 1.271, 10.091], [7.399, 4.626, 5.484], [4.439, 8.884, 5.546], [8.222, 4.952, 7.931], [5.248, 6.187, 5.449], [5.853, 1.398, 9.115], [1.017, 6.368, 7.925], [5.783, 4.693, 5.867], [9.318, 7.638, 8.554], [10.067, 6.334, 11.833], [0.608, 5.051, 11.804], [2.817, 9.711, 11.537], [3.101, 0.817, 11.635], [9.778, 1.156, 12.678], [8.778, 4.847, 6.384], [7.858, 9.937, 12.532], [7.301, 9.563, 6.923], [8.658, 9.953, 6.145], [1.852, 5.344, 12.798], [1.38, 7.456, 10.413], [10.303, 7.266, 7.309], [7.523, 1.606, 11.141], [10.142, 0.188, 8.24], [4.367, 7.405, 7.614], [7.215, 2.16, 9.658], [7.586, 9.566, 8.526], [0.325, 8.695, 6.655], [10.347, 1.604, 9.007], [0.586, 2.57, 6.38], [10.491, 3.598, 12.198], [6.732, 8.081, 6.521], [9.719, 8.923, 10.65], [4.21, 7.904, 10.181], [8.69, 10.073, 21.716], [5.191, 7.351, 21.916], [1.692, 8.825, 23.301], [6.983, 8.693, 19.597], [3.433, 2.429, 23.725], [10.437, 0.988, 22.195], [5.184, 4.821, 21.719], [10.438, 6.237, 22.202], [4.98, 1.964, 14.928], [5.193, 8.824, 23.306], [5.178, 8.725, 17.829], [2.204, 10.929, 17.896], [6.939, 0.987, 22.202], [3.476, 8.687, 19.664], [6.936, 2.426, 23.73], [6.984, 2.528, 16.478], [10.441, 10.12, 23.668], [1.689, 7.35, 21.914], [9.096, 8.668, 17.782], [8.544, 4.736, 19.628], [1.687, 2.101, 21.909], [6.983, 0.712, 20.109], [8.685, 3.573, 23.306], [1.76, 9.808, 19.558], [3.4, 0.688, 20.114], [5.206, 6.118, 18.083], [6.963, 2.099, 18.46], [2.567, 0.3, 15.064], [1.685, 3.572, 23.303], [6.944, 10.12, 23.679], [3.443, 6.023, 20.018], [6.684, 7.622, 16.112], [3.44, 7.68, 23.725], [5.273, 9.965, 15.053], [5.244, 3.416, 18.071], [5.176, 4.74, 19.612], [6.763, 1.007, 15.242], [3.354, 7.315, 18.081], [10.437, 2.426, 23.726], [3.438, 6.237, 22.2], [8.69, 7.351, 21.914], [3.4, 2.08, 18.412], [1.826, 4.673, 19.625], [8.688, 2.104, 21.913], [-0.012, 7.238, 18.427], [1.71, 5.959, 18.079], [3.443, 10.123, 23.677], [10.442, 7.678, 23.73], [9.012, 3.018, 18.664], [8.677, 9.842, 19.574], [5.196, 10.071, 21.72], [5.189, 2.1, 21.916], [6.918, 6.045, 20.032], [8.692, 8.824, 23.303], [6.938, 6.236, 22.204], [10.436, 5.706, 20.003], [8.003, 9.87, 15.404], [3.438, 0.987, 22.199], [6.928, 4.869, 23.68], [1.695, 10.072, 21.716], [3.503, 3.517, 19.864], [5.185, 3.575, 23.305], [6.888, 3.552, 19.902], [10.414, 0.709, 19.816], [5.181, 9.922, 19.545], [8.679, 4.823, 21.722], [6.942, 7.677, 23.731], [1.685, 4.822, 21.72], [6.893, 7.28, 18.143], [10.43, 4.869, 23.676], [3.434, 4.872, 23.677], [7.535, 1.783, 13.708], [10.438, 0.98, 16.9], [0.236, 9.44, 15.583], [1.347, 7.099, 15.049], [4.276, 5.069, 14.896], [7.748, 8.142, 14.775], [8.214, 10.97, 17.921], [10.426, 8.553, 19.943], [4.841, 3.598, 15.992], [1.567, 8.459, 17.983], [3.131, 2.968, 16.681], [5.188, 0.92, 18.216], [3.712, 7.533, 16.094], [8.64, 6.114, 18.119], [9.277, 10.072, 16.606], [10.388, 1.919, 18.424], [3.712, 7.606, 12.853], [5.13, 8.532, 16.031], [2.946, 6.35, 14.13], [4.033, 0.606, 14.316], [1.282, 2.934, 18.79], [1.424, 10.649, 16.265]]}, "run_times": ["melt and quench of 2 cells with the learned potential PET-MAD, 64 runs (165 atoms): 2,112 to 6,407 s each on 4 vCPUs (AMD EPYC, Intel Xeon).", "r²SCAN relaxation, 128 runs (165 atoms): 99 to 1,020 s each on 16 vCPUs (AMD EPYC, Intel Xeon).", "HSE06 single point, 3 runs (165 atoms): 383 to 416 s each on 16 vCPUs (AMD EPYC)."]}